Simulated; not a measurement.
{"material": "amorphous Ti₀.₉Tb₀.₁O₁.₉₅ on 4H-SiC", "family": "amorphous insulators on GaN and silicon carbide", "design": {"channel": "4H-SiC", "host": "Ti", "guest": "Tb", "share": 0.1, "nitrogen": 0}, "what": "one periodic stack of amorphous Ti₀.₉Tb₀.₁O₁.₉₅ and 4H-SiC(0001), with two interfaces", "formula": "Tb4Ti31C120H24O80Si120", "method": "Quenched from the melt with the learned potential PET-MAD, and partly relaxed in r²SCAN (our DFT code) with the channel's inner planes held. The barriers use this stack's line-up, HSE06 edges for the channel, and dielectric-dependent PBE0 edges for the vibrating glass. The channel is two mirrored halves, whose backs are capped with hydrogen and face each other across a gap.", "check_against_measurements": {"summary": "Barriers for holes were compared with 18 photoemission values from three groups, mostly of simple oxides on GaN. A change of insulator within one group's values was 0.63 eV off, against 1.03 eV for predicting no change, but among the metal oxides alone it was hardly better than predicting no change. Barriers for electrons failed the same check (1.6 eV off, no better than no change), and oxynitrides, the interface's own dipole and the other properties are unchecked.", "properties": {"barrier for holes": {"bar": "missed, with an error in a change of 0.63 eV, where 0.5 was allowed and predicting no change gives 1.03", "least_change_taken_as_resolved": "0.65 eV"}}, "failed": {"barrier for electrons": "an error in a change of 1.63 eV, against a bar of 0.50 and 1.60 for predicting no change"}}, "known_limit": "Against 12 measured cases on GaN and SiC, ten of this method's conduction edges were within about 0.8 eV, as often high as low. MgO's was about 3 eV too low, and that of an oxide of Al and Ti 1.5 eV too high. So a change in the barrier for electrons between insulators was no better than predicting none. Where our DFT code holds a lanthanide's 4f shell in the core, it uses pslibrary's PAW files with an added f projector. That projector was set by agreement with VASP, so a repeat in VASP isn't wholly independent.", "caveats": ["The learned potential treated Tb as Y. DFT has Tb with its 4f shell in the core, so the edges leave out any 4f levels.", "By our own rule, a cell is partly crystallised if its cations' strongest Bragg peak is over half a perfect crystal's. Glassy ones have 0.15 to 0.4 of it, and some lie between.", "The hybrid's gaps of these glasses can miss those of real films by about 2 eV either way. Silica's is 9.9 eV against a measured 8.9 (Afanas'ev and Stesmans, 2000), and MgO's barriers on GaN are 2.3 eV for holes and 0.1 for electrons, against a measured 1.2 and 2.8 (Supardan and colleagues, 2019)."], "quench_ps": 13.8, "partly_crystallised": false, "strongest_bragg_peak_of_the_cations": 0.214, "barriers_ev": {"electrons": -0.193, "holes": 1.759}, "r2scan_gap_at_one_k_point_ev": 1.669, "largest_force_left_ev_angstrom": 0.056, "structure_from_learned_potential": {"lattice_angstrom": [[9.228, 5.328, 0.0], [-9.228, 5.328, 0.0], [0.0, 0.0, 44.019]], "sites_fractional": [["Si", 0.9969, 0.4992, 0.6224], ["Si", 0.1659, 0.8361, 0.6262], ["Si", 0.9981, 0.0067, 0.6216], ["Si", 0.1681, 0.3372, 0.6218], ["Si", 0.3368, 0.6699, 0.6229], ["Si", 0.3332, 0.1713, 0.6226], ["Si", 0.5001, 0.5029, 0.6221], ["Si", 0.6689, 0.8368, 0.6227], ["Si", 0.4974, 0.0052, 0.6235], ["Si", 0.666, 0.333, 0.6223], ["Si", 0.8357, 0.67, 0.6246], ["Si", 0.8338, 0.1701, 0.6219], ["C", 0.1665, 0.6695, 0.6103], ["C", 0.3291, 0.0009, 0.6092], ["C", 0.167, 0.17, 0.6079], ["C", 0.3337, 0.5027, 0.6076], ["C", 0.5018, 0.8385, 0.609], ["C", 0.5008, 0.336, 0.6081], ["C", 0.6691, 0.6693, 0.6089], ["C", 0.8313, 0.0029, 0.6074], ["C", 0.6664, 0.1676, 0.6079], ["C", 0.8321, 0.5026, 0.6085], ["C", 0.0011, 0.8375, 0.6099], ["C", 0.0009, 0.3358, 0.6077], ["Si", 0.1667, 0.6677, 0.5663], ["Si", 0.3318, 0.9995, 0.566], ["Si", 0.1669, 0.1671, 0.5652], ["Si", 0.3333, 0.5004, 0.5652], ["Si", 0.5005, 0.8346, 0.5659], ["Si", 0.5002, 0.3337, 0.5654], ["Si", 0.6674, 0.667, 0.5658], ["Si", 0.8325, 0.0003, 0.565], ["Si", 0.6664, 0.1664, 0.5654], ["Si", 0.8327, 0.5006, 0.5656], ["Si", 0.0006, 0.8339, 0.5662], ["Si", 0.0002, 0.3339, 0.5652], ["C", 0.1667, 0.5, 0.5512], ["C", 0.3333, 0.8333, 0.5512], ["C", 0.1667, 1.0, 0.5512], ["C", 0.3333, 0.3333, 0.5512], ["C", 0.5, 0.6667, 0.5512], ["C", 0.5, 0.1667, 0.5512], ["C", 0.6667, 0.5, 0.5512], ["C", 0.8333, 0.8333, 0.5512], ["C", 0.6667, 1.0, 0.5512], ["C", 0.8333, 0.3333, 0.5512], ["C", 0.0, 0.6667, 0.5512], ["C", 0.0, 0.1667, 0.5512], ["Si", 0.1667, 0.5, 0.5082], ["Si", 0.3333, 0.8333, 0.5082], ["Si", 0.1667, 1.0, 0.5082], ["Si", 0.3333, 0.3333, 0.5082], ["Si", 0.5, 0.6667, 0.5082], ["Si", 0.5, 0.1667, 0.5082], ["Si", 0.6667, 0.5, 0.5082], ["Si", 0.8333, 0.8333, 0.5082], ["Si", 0.6667, 1.0, 0.5082], ["Si", 0.8333, 0.3333, 0.5082], ["Si", 0.0, 0.6667, 0.5082], ["Si", 0.0, 0.1667, 0.5082], ["C", 0.1667, 0.6667, 0.4938], ["C", 0.3333, 0.0, 0.4938], ["C", 0.1667, 0.1667, 0.4938], ["C", 0.3333, 0.5, 0.4938], ["C", 0.5, 0.8333, 0.4938], ["C", 0.5, 0.3333, 0.4938], ["C", 0.6667, 0.6667, 0.4938], ["C", 0.8333, 0.0, 0.4938], ["C", 0.6667, 0.1667, 0.4938], ["C", 0.8333, 0.5, 0.4938], ["C", 0.0, 0.8333, 0.4938], ["C", 0.0, 0.3333, 0.4938], ["Si", 0.1667, 0.6667, 0.4509], ["Si", 0.3333, 0.0, 0.4509], ["Si", 0.1667, 0.1667, 0.4509], ["Si", 0.3333, 0.5, 0.4509], ["Si", 0.5, 0.8333, 0.4509], ["Si", 0.5, 0.3333, 0.4509], ["Si", 0.6667, 0.6667, 0.4509], ["Si", 0.8333, 0.0, 0.4509], ["Si", 0.6667, 0.1667, 0.4509], ["Si", 0.8333, 0.5, 0.4509], ["Si", 0.0, 0.8333, 0.4509], ["Si", 0.0, 0.3333, 0.4509], ["C", 1.0, 0.5, 0.4368], ["C", 0.1667, 0.8333, 0.4368], ["C", 0.0, 0.0, 0.4368], ["C", 0.1667, 0.3333, 0.4368], ["C", 0.3333, 0.6667, 0.4368], ["C", 0.3333, 0.1667, 0.4368], ["C", 0.5, 0.5, 0.4368], ["C", 0.6667, 0.8333, 0.4368], ["C", 0.5, 1.0, 0.4368], ["C", 0.6667, 0.3333, 0.4368], ["C", 0.8333, 0.6667, 0.4368], ["C", 0.8333, 0.1667, 0.4368], ["Si", 1.0, 0.5, 0.3938], ["Si", 0.1667, 0.8333, 0.3938], ["Si", 0.0, 0.0, 0.3938], ["Si", 0.1667, 0.3333, 0.3938], ["Si", 0.3333, 0.6667, 0.3938], ["Si", 0.3333, 0.1667, 0.3938], ["Si", 0.5, 0.5, 0.3938], ["Si", 0.6667, 0.8333, 0.3938], ["Si", 0.5, 1.0, 0.3938], ["Si", 0.6667, 0.3333, 0.3938], ["Si", 0.8333, 0.6667, 0.3938], ["Si", 0.8333, 0.1667, 0.3938], ["C", 0.1667, 0.6667, 0.3794], ["C", 0.3333, 0.0, 0.3794], ["C", 0.1667, 0.1667, 0.3794], ["C", 0.3333, 0.5, 0.3794], ["C", 0.5, 0.8333, 0.3794], ["C", 0.5, 0.3333, 0.3794], ["C", 0.6667, 0.6667, 0.3794], ["C", 0.8333, 0.0, 0.3794], ["C", 0.6667, 0.1667, 0.3794], ["C", 0.8333, 0.5, 0.3794], ["C", 0.0, 0.8333, 0.3794], ["C", 0.0, 0.3333, 0.3794], ["H", 0.1667, 0.6667, 0.3551], ["H", 0.3333, 0.0, 0.3551], ["H", 0.1667, 0.1667, 0.3551], ["H", 0.3333, 0.5, 0.3551], ["H", 0.5, 0.8333, 0.3551], ["H", 0.5, 0.3333, 0.3551], ["H", 0.6667, 0.6667, 0.3551], ["H", 0.8333, 0.0, 0.3551], ["H", 0.6667, 0.1667, 0.3551], ["H", 0.8333, 0.5, 0.3551], ["H", 0.0, 0.8333, 0.3551], ["H", 0.0, 0.3333, 0.3551], ["Si", 0.0018, 0.5057, 0.9988], ["Si", 0.1648, 0.8348, 0.9995], ["Si", 0.9989, 0.0049, 0.9991], ["Si", 0.1646, 0.3341, 0.0014], ["Si", 0.3326, 0.6694, 0.9973], ["Si", 0.3303, 0.1676, 0.0012], ["Si", 0.4979, 0.5014, 0.0087], ["Si", 0.6669, 0.8372, 0.9993], ["Si", 0.5022, 0.0038, 0.9979], ["Si", 0.6667, 0.3373, 0.9994], ["Si", 0.8336, 0.6654, 0.9992], ["Si", 0.8368, 0.175, 0.9997], ["C", 0.1678, 0.67, 0.0138], ["C", 0.3337, 0.0016, 0.0133], ["C", 0.1654, 0.168, 0.0152], ["C", 0.3322, 0.5031, 0.0146], ["C", 0.4988, 0.8352, 0.0131], ["C", 0.4987, 0.3341, 0.0149], ["C", 0.6674, 0.6682, 0.0137], ["C", 0.8334, 0.004, 0.0141], ["C", 0.6661, 0.1705, 0.0136], ["C", 0.8335, 0.5011, 0.0141], ["C", 0.9972, 0.8354, 0.0133], ["C", 0.0019, 0.34, 0.0145], ["Si", 0.167, 0.6675, 0.0566], ["Si", 0.3333, 0.9995, 0.0567], ["Si", 0.1656, 0.1661, 0.0575], ["Si", 0.3324, 0.5009, 0.0581], ["Si", 0.4995, 0.8343, 0.0563], ["Si", 0.4998, 0.3326, 0.0583], ["Si", 0.6679, 0.6679, 0.0578], ["Si", 0.8335, 0.0011, 0.0568], ["Si", 0.6667, 0.1671, 0.0566], ["Si", 0.8341, 0.5, 0.0569], ["Si", 0.9996, 0.8336, 0.0567], ["Si", 0.9998, 0.3345, 0.0571], ["C", 0.1667, 0.5, 0.0714], ["C", 0.3333, 0.8333, 0.0714], ["C", 0.1667, 1.0, 0.0714], ["C", 0.3333, 0.3333, 0.0714], ["C", 0.5, 0.6667, 0.0714], ["C", 0.5, 0.1667, 0.0714], ["C", 0.6667, 0.5, 0.0714], ["C", 0.8333, 0.8333, 0.0714], ["C", 0.6667, 1.0, 0.0714], ["C", 0.8333, 0.3333, 0.0714], ["C", 0.0, 0.6667, 0.0714], ["C", 0.0, 0.1667, 0.0714], ["Si", 0.1667, 0.5, 0.1144], ["Si", 0.3333, 0.8333, 0.1144], ["Si", 0.1667, 1.0, 0.1144], ["Si", 0.3333, 0.3333, 0.1144], ["Si", 0.5, 0.6667, 0.1144], ["Si", 0.5, 0.1667, 0.1144], ["Si", 0.6667, 0.5, 0.1144], ["Si", 0.8333, 0.8333, 0.1144], ["Si", 0.6667, 1.0, 0.1144], ["Si", 0.8333, 0.3333, 0.1144], ["Si", 0.0, 0.6667, 0.1144], ["Si", 0.0, 0.1667, 0.1144], ["C", 0.1667, 0.6667, 0.1287], ["C", 0.3333, 0.0, 0.1287], ["C", 0.1667, 0.1667, 0.1287], ["C", 0.3333, 0.5, 0.1287], ["C", 0.5, 0.8333, 0.1287], ["C", 0.5, 0.3333, 0.1287], ["C", 0.6667, 0.6667, 0.1287], ["C", 0.8333, 0.0, 0.1287], ["C", 0.6667, 0.1667, 0.1287], ["C", 0.8333, 0.5, 0.1287], ["C", 0.0, 0.8333, 0.1287], ["C", 0.0, 0.3333, 0.1287], ["Si", 0.1667, 0.6667, 0.1716], ["Si", 0.3333, 0.0, 0.1716], ["Si", 0.1667, 0.1667, 0.1716], ["Si", 0.3333, 0.5, 0.1716], ["Si", 0.5, 0.8333, 0.1716], ["Si", 0.5, 0.3333, 0.1716], ["Si", 0.6667, 0.6667, 0.1716], ["Si", 0.8333, 0.0, 0.1716], ["Si", 0.6667, 0.1667, 0.1716], ["Si", 0.8333, 0.5, 0.1716], ["Si", 0.0, 0.8333, 0.1716], ["Si", 0.0, 0.3333, 0.1716], ["C", 1.0, 0.5, 0.1858], ["C", 0.1667, 0.8333, 0.1858], ["C", 0.0, 0.0, 0.1858], ["C", 0.1667, 0.3333, 0.1858], ["C", 0.3333, 0.6667, 0.1858], ["C", 0.3333, 0.1667, 0.1858], ["C", 0.5, 0.5, 0.1858], ["C", 0.6667, 0.8333, 0.1858], ["C", 0.5, 1.0, 0.1858], ["C", 0.6667, 0.3333, 0.1858], ["C", 0.8333, 0.6667, 0.1858], ["C", 0.8333, 0.1667, 0.1858], ["Si", 1.0, 0.5, 0.2288], ["Si", 0.1667, 0.8333, 0.2288], ["Si", 0.0, 0.0, 0.2288], ["Si", 0.1667, 0.3333, 0.2288], ["Si", 0.3333, 0.6667, 0.2288], ["Si", 0.3333, 0.1667, 0.2288], ["Si", 0.5, 0.5, 0.2288], ["Si", 0.6667, 0.8333, 0.2288], ["Si", 0.5, 1.0, 0.2288], ["Si", 0.6667, 0.3333, 0.2288], ["Si", 0.8333, 0.6667, 0.2288], ["Si", 0.8333, 0.1667, 0.2288], ["C", 0.1667, 0.6667, 0.2431], ["C", 0.3333, 0.0, 0.2431], ["C", 0.1667, 0.1667, 0.2431], ["C", 0.3333, 0.5, 0.2431], ["C", 0.5, 0.8333, 0.2431], ["C", 0.5, 0.3333, 0.2431], ["C", 0.6667, 0.6667, 0.2431], ["C", 0.8333, 0.0, 0.2431], ["C", 0.6667, 0.1667, 0.2431], ["C", 0.8333, 0.5, 0.2431], ["C", 0.0, 0.8333, 0.2431], ["C", 0.0, 0.3333, 0.2431], ["H", 0.1667, 0.6667, 0.2674], ["H", 0.3333, 0.0, 0.2674], ["H", 0.1667, 0.1667, 0.2674], ["H", 0.3333, 0.5, 0.2674], ["H", 0.5, 0.8333, 0.2674], ["H", 0.5, 0.3333, 0.2674], ["H", 0.6667, 0.6667, 0.2674], ["H", 0.8333, 0.0, 0.2674], ["H", 0.6667, 0.1667, 0.2674], ["H", 0.8333, 0.5, 0.2674], ["H", 0.0, 0.8333, 0.2674], ["H", 0.0, 0.3333, 0.2674], ["O", 0.6399, 0.2695, 0.8659], ["Ti", 0.3367, 0.304, 0.8848], ["Ti", 0.6765, 0.6946, 0.7517], ["O", 0.9839, 0.8109, 0.9083], ["Ti", 0.8036, 0.7852, 0.8963], ["O", 0.3718, 0.195, 0.8541], ["O", 0.6462, 0.349, 0.9631], ["O", 0.9901, 0.7277, 0.7223], ["O", 0.9466, 0.7401, 0.8078], ["O", 0.0835, 0.4585, 0.8193], ["O", 0.0664, 0.6414, 0.7741], ["O", 0.4939, 0.3357, 0.705], ["O", 0.173, 0.2568, 0.8529], ["O", 0.5894, 0.0443, 0.8289], ["O", 0.3423, 0.1897, 0.6596], ["Ti", 0.9134, 0.8715, 0.8283], ["O", 0.8116, 0.4551, 0.7082], ["O", 0.963, 0.312, 0.7113], ["Ti", 0.1772, 0.1755, 0.9414], ["O", 0.3362, 0.0633, 0.7142], ["O", 0.2788, 0.8428, 0.738], ["O", 0.5802, 0.7864, 0.7705], ["O", 0.2787, 0.2732, 0.7938], ["Ti", 0.0623, 0.3464, 0.8561], ["Ti", 0.9506, 0.6004, 0.6894], ["O", 0.4953, 0.8132, 0.7121], ["O", 0.7957, 0.7376, 0.858], ["Ti", 0.356, 0.0257, 0.7636], ["Ti", 0.0086, 0.689, 0.9374], ["Ti", 0.1444, 0.8281, 0.8774], ["O", 0.2742, 0.5858, 0.7582], ["O", 0.1407, 0.9512, 0.7614], ["Tb", 0.0237, 0.0817, 0.7533], ["O", 0.1706, 0.7448, 0.8417], ["O", 0.0427, 0.9533, 0.7052], ["Ti", 0.6615, 0.4809, 0.9314], ["O", 0.1504, 0.8277, 0.9623], ["Ti", 0.497, 0.6811, 0.6858], ["O", 0.5072, 0.794, 0.8671], ["Ti", 0.408, 0.7844, 0.7475], ["O", 0.3198, 0.646, 0.9613], ["Ti", 0.8217, 0.3957, 0.8774], ["O", 0.0254, 0.0503, 0.8062], ["O", 0.8454, 0.1894, 0.9634], ["O", 0.4795, 0.9512, 0.7742], ["Ti", 0.3955, 0.6044, 0.8558], ["O", 0.8666, 0.0336, 0.7101], ["Ti", 0.1726, 0.8932, 0.7056], ["O", 0.7637, 0.5774, 0.7607], ["Ti", 0.0368, 0.6137, 0.8183], ["O", 0.831, 0.6489, 0.9621], ["O", 0.6796, 0.8302, 0.66], ["Ti", 0.3147, 0.4538, 0.7821], ["O", 0.5004, 0.2129, 0.7575], ["O", 0.1694, 0.3316, 0.6591], ["O", 0.6112, 0.0544, 0.8966], ["O", 0.6068, 0.3471, 0.8095], ["Tb", 0.1633, 0.4977, 0.9275], ["O", 0.8875, 0.2234, 0.8374], ["O", 0.1692, 0.333, 0.9647], ["O", 0.5127, 0.0141, 0.9607], ["Ti", 0.8534, 0.8856, 0.6891], ["Ti", 0.0213, 0.2073, 0.6879], ["O", 0.7887, 0.9514, 0.8927], ["Ti", 0.4889, 0.1661, 0.687], ["O", 0.0082, 0.5236, 0.9614], ["O", 0.8809, 0.3812, 0.7724], ["O", 0.4911, 0.5085, 0.6589], ["O", 0.6624, 0.3143, 0.6592], ["Ti", 0.653, 0.9743, 0.8641], ["O", 0.6402, 0.1667, 0.708], ["Ti", 0.7965, 0.2919, 0.6889], ["O", 0.9793, 0.0239, 0.6579], ["Ti", 0.5203, 0.1847, 0.8328], ["O", 0.2146, 0.3272, 0.9119], ["O", 0.0818, 0.9453, 0.8515], ["O", 0.4841, 0.0236, 0.6597], ["O", 0.8477, 0.1854, 0.6591], ["O", 0.6734, 0.8361, 0.9632], ["Tb", 0.4391, 0.1018, 0.9219], ["O", 0.8931, 0.5177, 0.8467], ["O", 0.4553, 0.4891, 0.8715], ["O", 0.974, 0.4858, 0.6592], ["Ti", 0.9348, 0.2825, 0.7949], ["O", 0.8152, 0.0932, 0.7771], ["Ti", 0.3564, 0.3577, 0.6894], ["O", 0.1703, 0.2346, 0.7124], ["O", 0.5015, 0.3361, 0.9122], ["O", 0.318, 0.9382, 0.8875], ["O", 0.3769, 0.5633, 0.8151], ["O", 0.2373, 0.1126, 0.9096], ["Ti", 0.0695, 0.4915, 0.7459], ["O", 0.1159, 0.672, 0.9079], ["O", 0.0932, 0.3259, 0.7684], ["O", 0.8556, 0.8451, 0.7626], ["Ti", 0.6023, 0.3961, 0.7706], ["O", 0.3894, 0.5234, 0.7089], ["O", 0.959, 0.3484, 0.8914], ["Ti", 0.2107, 0.1323, 0.8237], ["O", 0.3596, 0.675, 0.6593], ["O", 0.7393, 0.9115, 0.8266], ["Tb", 0.7124, 0.013, 0.9355], ["O", 0.3389, 0.0642, 0.8059], ["O", 0.0156, 0.0281, 0.9618], ["Ti", 0.9822, 0.7566, 0.764], ["O", 0.8169, 0.5013, 0.9106], ["O", 0.1056, 0.5861, 0.7121], ["O", 0.1591, 0.8292, 0.6645], ["O", 0.6921, 0.7244, 0.711], ["O", 0.8554, 0.68, 0.662], ["O", 0.5002, 0.4982, 0.7659], ["Ti", 0.6542, 0.9586, 0.7955], ["O", 0.3286, 0.174, 0.964], ["O", 0.6572, 0.6405, 0.9178], ["O", 0.2231, 0.5293, 0.8741]]}, "structure_after_r2scan": {"lattice_angstrom": [[9.228, 5.328, 0.0], [-9.228, 5.328, 0.0], [0.0, 0.0, 44.019]], "sites_fractional": [["Si", 0.9968, 0.4955, 0.6221], ["Si", 0.1661, 0.8326, 0.6255], ["Si", 0.9984, 0.003, 0.6214], ["Si", 0.1676, 0.3334, 0.6216], ["Si", 0.3368, 0.6666, 0.6228], ["Si", 0.3332, 0.1678, 0.6223], ["Si", 0.4999, 0.4992, 0.6218], ["Si", 0.6688, 0.8329, 0.6225], ["Si", 0.497, 0.001, 0.623], ["Si", 0.6655, 0.3291, 0.6223], ["Si", 0.8358, 0.6664, 0.6242], ["Si", 0.8335, 0.1663, 0.6214], ["C", 0.1666, 0.666, 0.6103], ["C", 0.3293, 0.9981, 0.6089], ["C", 0.1669, 0.1668, 0.6079], ["C", 0.3334, 0.4997, 0.6077], ["C", 0.5017, 0.8353, 0.609], ["C", 0.5009, 0.333, 0.6082], ["C", 0.6687, 0.6659, 0.6088], ["C", 0.8316, 0.9995, 0.6075], ["C", 0.6662, 0.1645, 0.6079], ["C", 0.8318, 0.4992, 0.6087], ["C", 0.001, 0.8344, 0.6098], ["C", 0.0007, 0.3327, 0.6077], ["Si", 0.1668, 0.6669, 0.5662], ["Si", 0.3318, 0.9991, 0.5658], ["Si", 0.1668, 0.1665, 0.5652], ["Si", 0.3331, 0.4999, 0.5652], ["Si", 0.5007, 0.8341, 0.5658], ["Si", 0.5004, 0.3333, 0.5654], ["Si", 0.6674, 0.6663, 0.5657], ["Si", 0.8324, 0.9997, 0.565], ["Si", 0.6664, 0.1659, 0.5653], ["Si", 0.8325, 0.4999, 0.5656], ["Si", 0.0005, 0.8335, 0.5661], ["Si", 0.0002, 0.3333, 0.5651], ["C", 0.1667, 0.5, 0.5512], ["C", 0.3333, 0.8333, 0.5512], ["C", 0.1667, 1.0, 0.5512], ["C", 0.3333, 0.3333, 0.5512], ["C", 0.5, 0.6667, 0.5512], ["C", 0.5, 0.1667, 0.5512], ["C", 0.6667, 0.5, 0.5512], ["C", 0.8333, 0.8333, 0.5512], ["C", 0.6667, 1.0, 0.5512], ["C", 0.8333, 0.3333, 0.5512], ["C", 0.0, 0.6667, 0.5512], ["C", 0.0, 0.1667, 0.5512], ["Si", 0.1667, 0.5, 0.5082], ["Si", 0.3333, 0.8333, 0.5082], ["Si", 0.1667, 1.0, 0.5082], ["Si", 0.3333, 0.3333, 0.5082], ["Si", 0.5, 0.6667, 0.5082], ["Si", 0.5, 0.1667, 0.5082], ["Si", 0.6667, 0.5, 0.5082], ["Si", 0.8333, 0.8333, 0.5082], ["Si", 0.6667, 1.0, 0.5082], ["Si", 0.8333, 0.3333, 0.5082], ["Si", 0.0, 0.6667, 0.5082], ["Si", 0.0, 0.1667, 0.5082], ["C", 0.1667, 0.6667, 0.4938], ["C", 0.3333, 0.0, 0.4938], ["C", 0.1667, 0.1667, 0.4938], ["C", 0.3333, 0.5, 0.4938], ["C", 0.5, 0.8333, 0.4938], ["C", 0.5, 0.3333, 0.4938], ["C", 0.6667, 0.6667, 0.4938], ["C", 0.8333, 0.0, 0.4938], ["C", 0.6667, 0.1667, 0.4938], ["C", 0.8333, 0.5, 0.4938], ["C", 0.0, 0.8333, 0.4938], ["C", 0.0, 0.3333, 0.4938], ["Si", 0.1667, 0.6667, 0.4509], ["Si", 0.3333, 0.0, 0.4509], ["Si", 0.1667, 0.1667, 0.4509], ["Si", 0.3333, 0.5, 0.4509], ["Si", 0.5, 0.8333, 0.4509], ["Si", 0.5, 0.3333, 0.4509], ["Si", 0.6667, 0.6667, 0.4509], ["Si", 0.8333, 0.0, 0.4509], ["Si", 0.6667, 0.1667, 0.4509], ["Si", 0.8333, 0.5, 0.4509], ["Si", 0.0, 0.8333, 0.4509], ["Si", 0.0, 0.3333, 0.4509], ["C", 1.0, 0.5, 0.4368], ["C", 0.1667, 0.8333, 0.4368], ["C", 0.0, 0.0, 0.4368], ["C", 0.1667, 0.3333, 0.4368], ["C", 0.3333, 0.6667, 0.4368], ["C", 0.3333, 0.1667, 0.4368], ["C", 0.5, 0.5, 0.4368], ["C", 0.6667, 0.8333, 0.4368], ["C", 0.5, 1.0, 0.4368], ["C", 0.6667, 0.3333, 0.4368], ["C", 0.8333, 0.6667, 0.4368], ["C", 0.8333, 0.1667, 0.4368], ["Si", 1.0, 0.5, 0.3938], ["Si", 0.1667, 0.8333, 0.3938], ["Si", 0.0, 0.0, 0.3938], ["Si", 0.1667, 0.3333, 0.3938], ["Si", 0.3333, 0.6667, 0.3938], ["Si", 0.3333, 0.1667, 0.3938], ["Si", 0.5, 0.5, 0.3938], ["Si", 0.6667, 0.8333, 0.3938], ["Si", 0.5, 1.0, 0.3938], ["Si", 0.6667, 0.3333, 0.3938], ["Si", 0.8333, 0.6667, 0.3938], ["Si", 0.8333, 0.1667, 0.3938], ["C", 0.1667, 0.6667, 0.3794], ["C", 0.3333, 0.0, 0.3794], ["C", 0.1667, 0.1667, 0.3794], ["C", 0.3333, 0.5, 0.3794], ["C", 0.5, 0.8333, 0.3794], ["C", 0.5, 0.3333, 0.3794], ["C", 0.6667, 0.6667, 0.3794], ["C", 0.8333, 0.0, 0.3794], ["C", 0.6667, 0.1667, 0.3794], ["C", 0.8333, 0.5, 0.3794], ["C", 0.0, 0.8333, 0.3794], ["C", 0.0, 0.3333, 0.3794], ["H", 0.1667, 0.6667, 0.3551], ["H", 0.3333, 0.0, 0.3551], ["H", 0.1667, 0.1667, 0.3551], ["H", 0.3333, 0.5, 0.3551], ["H", 0.5, 0.8333, 0.3551], ["H", 0.5, 0.3333, 0.3551], ["H", 0.6667, 0.6667, 0.3551], ["H", 0.8333, 0.0, 0.3551], ["H", 0.6667, 0.1667, 0.3551], ["H", 0.8333, 0.5, 0.3551], ["H", 0.0, 0.8333, 0.3551], ["H", 0.0, 0.3333, 0.3551], ["Si", 0.0018, 0.5019, 0.9991], ["Si", 0.165, 0.8318, 0.9993], ["Si", 0.9985, 0.0017, 0.9991], ["Si", 0.1655, 0.3309, 0.001], ["Si", 0.3325, 0.6661, 0.9973], ["Si", 0.3306, 0.1649, 0.0011], ["Si", 0.4985, 0.4997, 0.0084], ["Si", 0.6663, 0.8329, 0.9995], ["Si", 0.5034, 0.0006, 0.998], ["Si", 0.6665, 0.3347, 0.9998], ["Si", 0.8342, 0.6628, 0.9992], ["Si", 0.8365, 0.172, 0.9995], ["C", 0.1678, 0.6676, 0.0138], ["C", 0.3342, 0.999, 0.013], ["C", 0.1656, 0.1651, 0.0151], ["C", 0.3323, 0.5004, 0.0145], ["C", 0.4989, 0.8322, 0.0131], ["C", 0.4983, 0.3319, 0.0149], ["C", 0.6684, 0.6658, 0.0139], ["C", 0.8332, 0.0013, 0.0139], ["C", 0.6666, 0.1683, 0.0137], ["C", 0.8339, 0.4987, 0.0142], ["C", 0.9981, 0.8334, 0.0132], ["C", 0.0024, 0.3368, 0.0143], ["Si", 0.1671, 0.6671, 0.0565], ["Si", 0.3332, 0.9989, 0.0565], ["Si", 0.1656, 0.1655, 0.0574], ["Si", 0.3325, 0.5004, 0.0579], ["Si", 0.4993, 0.8336, 0.0562], ["Si", 0.4995, 0.3324, 0.0583], ["Si", 0.6678, 0.6672, 0.0578], ["Si", 0.8333, 0.0006, 0.0567], ["Si", 0.6669, 0.1668, 0.0566], ["Si", 0.8342, 0.4995, 0.0569], ["Si", 0.9996, 0.8332, 0.0565], ["Si", 1.0, 0.3339, 0.057], ["C", 0.1667, 0.5, 0.0714], ["C", 0.3333, 0.8333, 0.0714], ["C", 0.1667, 1.0, 0.0714], ["C", 0.3333, 0.3333, 0.0714], ["C", 0.5, 0.6667, 0.0714], ["C", 0.5, 0.1667, 0.0714], ["C", 0.6667, 0.5, 0.0714], ["C", 0.8333, 0.8333, 0.0714], ["C", 0.6667, 1.0, 0.0714], ["C", 0.8333, 0.3333, 0.0714], ["C", 0.0, 0.6667, 0.0714], ["C", 0.0, 0.1667, 0.0714], ["Si", 0.1667, 0.5, 0.1144], ["Si", 0.3333, 0.8333, 0.1144], ["Si", 0.1667, 1.0, 0.1144], ["Si", 0.3333, 0.3333, 0.1144], ["Si", 0.5, 0.6667, 0.1144], ["Si", 0.5, 0.1667, 0.1144], ["Si", 0.6667, 0.5, 0.1144], ["Si", 0.8333, 0.8333, 0.1144], ["Si", 0.6667, 1.0, 0.1144], ["Si", 0.8333, 0.3333, 0.1144], ["Si", 0.0, 0.6667, 0.1144], ["Si", 0.0, 0.1667, 0.1144], ["C", 0.1667, 0.6667, 0.1287], ["C", 0.3333, 0.0, 0.1287], ["C", 0.1667, 0.1667, 0.1287], ["C", 0.3333, 0.5, 0.1287], ["C", 0.5, 0.8333, 0.1287], ["C", 0.5, 0.3333, 0.1287], ["C", 0.6667, 0.6667, 0.1287], ["C", 0.8333, 0.0, 0.1287], ["C", 0.6667, 0.1667, 0.1287], ["C", 0.8333, 0.5, 0.1287], ["C", 0.0, 0.8333, 0.1287], ["C", 0.0, 0.3333, 0.1287], ["Si", 0.1667, 0.6667, 0.1716], ["Si", 0.3333, 0.0, 0.1716], ["Si", 0.1667, 0.1667, 0.1716], ["Si", 0.3333, 0.5, 0.1716], ["Si", 0.5, 0.8333, 0.1716], ["Si", 0.5, 0.3333, 0.1716], ["Si", 0.6667, 0.6667, 0.1716], ["Si", 0.8333, 0.0, 0.1716], ["Si", 0.6667, 0.1667, 0.1716], ["Si", 0.8333, 0.5, 0.1716], ["Si", 0.0, 0.8333, 0.1716], ["Si", 0.0, 0.3333, 0.1716], ["C", 1.0, 0.5, 0.1858], ["C", 0.1667, 0.8333, 0.1858], ["C", 0.0, 0.0, 0.1858], ["C", 0.1667, 0.3333, 0.1858], ["C", 0.3333, 0.6667, 0.1858], ["C", 0.3333, 0.1667, 0.1858], ["C", 0.5, 0.5, 0.1858], ["C", 0.6667, 0.8333, 0.1858], ["C", 0.5, 1.0, 0.1858], ["C", 0.6667, 0.3333, 0.1858], ["C", 0.8333, 0.6667, 0.1858], ["C", 0.8333, 0.1667, 0.1858], ["Si", 1.0, 0.5, 0.2288], ["Si", 0.1667, 0.8333, 0.2288], ["Si", 0.0, 0.0, 0.2288], ["Si", 0.1667, 0.3333, 0.2288], ["Si", 0.3333, 0.6667, 0.2288], ["Si", 0.3333, 0.1667, 0.2288], ["Si", 0.5, 0.5, 0.2288], ["Si", 0.6667, 0.8333, 0.2288], ["Si", 0.5, 1.0, 0.2288], ["Si", 0.6667, 0.3333, 0.2288], ["Si", 0.8333, 0.6667, 0.2288], ["Si", 0.8333, 0.1667, 0.2288], ["C", 0.1667, 0.6667, 0.2431], ["C", 0.3333, 0.0, 0.2431], ["C", 0.1667, 0.1667, 0.2431], ["C", 0.3333, 0.5, 0.2431], ["C", 0.5, 0.8333, 0.2431], ["C", 0.5, 0.3333, 0.2431], ["C", 0.6667, 0.6667, 0.2431], ["C", 0.8333, 0.0, 0.2431], ["C", 0.6667, 0.1667, 0.2431], ["C", 0.8333, 0.5, 0.2431], ["C", 0.0, 0.8333, 0.2431], ["C", 0.0, 0.3333, 0.2431], ["H", 0.1667, 0.6667, 0.2674], ["H", 0.3333, 0.0, 0.2674], ["H", 0.1667, 0.1667, 0.2674], ["H", 0.3333, 0.5, 0.2674], ["H", 0.5, 0.8333, 0.2674], ["H", 0.5, 0.3333, 0.2674], ["H", 0.6667, 0.6667, 0.2674], ["H", 0.8333, 0.0, 0.2674], ["H", 0.6667, 0.1667, 0.2674], ["H", 0.8333, 0.5, 0.2674], ["H", 0.0, 0.8333, 0.2674], ["H", 0.0, 0.3333, 0.2674], ["O", 0.6448, 0.2491, 0.8657], ["Ti", 0.3315, 0.2823, 0.8836], ["Ti", 0.6786, 0.6743, 0.751], ["O", 0.9822, 0.796, 0.908], ["Ti", 0.8008, 0.7665, 0.8961], ["O", 0.3728, 0.171, 0.8543], ["O", 0.6455, 0.3443, 0.9634], ["O", 0.9965, 0.7125, 0.7224], ["O", 0.9497, 0.7202, 0.8078], ["O", 0.0828, 0.4349, 0.8193], ["O", 0.0673, 0.62, 0.774], ["O", 0.4909, 0.3237, 0.7053], ["O", 0.1737, 0.2342, 0.8526], ["O", 0.5909, 0.0226, 0.8286], ["O", 0.3426, 0.1832, 0.6594], ["Ti", 0.9146, 0.8508, 0.828], ["O", 0.8096, 0.4438, 0.7081], ["O", 0.9594, 0.2957, 0.7112], ["Ti", 0.1754, 0.1647, 0.9411], ["O", 0.3373, 0.0492, 0.7142], ["O", 0.2815, 0.8251, 0.737], ["O", 0.5822, 0.7651, 0.77], ["O", 0.2814, 0.2541, 0.794], ["Ti", 0.0599, 0.3226, 0.8562], ["Ti", 0.9465, 0.5884, 0.6888], ["O", 0.5021, 0.8016, 0.7125], ["O", 0.7966, 0.7164, 0.8581], ["Ti", 0.3579, 0.0055, 0.7625], ["Ti", 0.0065, 0.678, 0.9384], ["Ti", 0.1389, 0.8031, 0.8772], ["O", 0.2743, 0.5641, 0.7575], ["O", 0.1437, 0.931, 0.7612], ["Tb", 0.0262, 0.0619, 0.7521], ["O", 0.1711, 0.7234, 0.8415], ["O", 0.0399, 0.9362, 0.7058], ["Ti", 0.6548, 0.4632, 0.9305], ["O", 0.1505, 0.8214, 0.9619], ["Ti", 0.4967, 0.67, 0.6848], ["O", 0.5097, 0.7703, 0.867], ["Ti", 0.4084, 0.7645, 0.7472], ["O", 0.3197, 0.6414, 0.9612], ["Ti", 0.8223, 0.3805, 0.878], ["O", 0.0281, 0.027, 0.8054], ["O", 0.8448, 0.184, 0.9631], ["O", 0.4783, 0.9282, 0.7741], ["Ti", 0.3937, 0.5824, 0.8551], ["O", 0.8669, 0.0192, 0.7099], ["Ti", 0.1744, 0.8807, 0.7051], ["O", 0.7662, 0.5577, 0.7604], ["Ti", 0.0383, 0.5908, 0.8181], ["O", 0.8349, 0.6466, 0.962], ["O", 0.6796, 0.8228, 0.66], ["Ti", 0.3167, 0.4333, 0.7814], ["O", 0.505, 0.1939, 0.7574], ["O", 0.1677, 0.3245, 0.659], ["O", 0.6042, 0.0296, 0.896], ["O", 0.6074, 0.3262, 0.8098], ["Tb", 0.1659, 0.4876, 0.9276], ["O", 0.8919, 0.1969, 0.8366], ["O", 0.1714, 0.3267, 0.9643], ["O", 0.5158, 0.0067, 0.9608], ["Ti", 0.8518, 0.8718, 0.6885], ["Ti", 0.0207, 0.1938, 0.687], ["O", 0.7902, 0.9347, 0.8924], ["Ti", 0.4891, 0.1574, 0.6863], ["O", 0.0074, 0.516, 0.9616], ["O", 0.8808, 0.3587, 0.7722], ["O", 0.4918, 0.5016, 0.6589], ["O", 0.661, 0.3067, 0.6594], ["Ti", 0.652, 0.9523, 0.8641], ["O", 0.6389, 0.1545, 0.7075], ["Ti", 0.7962, 0.28, 0.6887], ["O", 0.9821, 0.0166, 0.6582], ["Ti", 0.5217, 0.1628, 0.8328], ["O", 0.2138, 0.3127, 0.9111], ["O", 0.0826, 0.9246, 0.8512], ["O", 0.4818, 0.0151, 0.6594], ["O", 0.8462, 0.1761, 0.6589], ["O", 0.671, 0.8255, 0.9634], ["Tb", 0.4344, 0.0824, 0.9218], ["O", 0.8937, 0.4976, 0.8465], ["O", 0.4538, 0.4658, 0.8698], ["O", 0.9732, 0.4777, 0.659], ["Ti", 0.9372, 0.2605, 0.7941], ["O", 0.8158, 0.0705, 0.7767], ["Ti", 0.3551, 0.3473, 0.689], ["O", 0.1701, 0.2206, 0.7115], ["O", 0.5005, 0.3165, 0.9111], ["O", 0.3109, 0.9142, 0.8883], ["O", 0.3761, 0.5449, 0.8141], ["O", 0.233, 0.0967, 0.9097], ["Ti", 0.0703, 0.4718, 0.7449], ["O", 0.1053, 0.6499, 0.9073], ["O", 0.0948, 0.3039, 0.7681], ["O", 0.8576, 0.824, 0.7622], ["Ti", 0.604, 0.376, 0.7709], ["O", 0.3885, 0.5131, 0.7086], ["O", 0.9543, 0.3255, 0.8911], ["Ti", 0.2129, 0.108, 0.8231], ["O", 0.3608, 0.67, 0.6594], ["O", 0.7403, 0.8893, 0.8259], ["Tb", 0.7163, 0.0032, 0.9354], ["O", 0.3411, 0.0449, 0.8056], ["O", 0.0122, 0.0209, 0.9616], ["Ti", 0.9827, 0.7354, 0.7641], ["O", 0.8131, 0.4861, 0.9107], ["O", 0.1041, 0.5668, 0.7117], ["O", 0.16, 0.823, 0.664], ["O", 0.6955, 0.7079, 0.7105], ["O", 0.8557, 0.6746, 0.6619], ["O", 0.5029, 0.4781, 0.7655], ["Ti", 0.6549, 0.9353, 0.795], ["O", 0.3283, 0.1684, 0.9637], ["O", 0.6506, 0.6233, 0.9175], ["O", 0.2221, 0.5101, 0.8735]]}, "definitions": "The barrier for holes is the channel's valence edge less the insulator's, and that for electrons is the insulator's conduction edge less the channel's. By our own rule, the glass's valence edge passes over one filled level for every 20 anions, which in oxides usually puts it 0.2 to 0.7 eV under the highest, and with nitrogen can put it further. Its conduction edge passes over up to as many empty levels that are spread over fewer than ten atoms.", "run_times": ["r²SCAN and HSE06 on the channel's crystal in our DFT code (8 atoms): 8 s on 16 vCPUs (Intel Xeon).", "melt, quench and vibrations of the glass with PET-MAD, 6 runs (106 atoms): 2,047 to 2,187 s each on 4 vCPUs (AMD EPYC).", "r²SCAN relaxation of the glass in our DFT code, 6 runs (106 atoms): 229 to 1,179 s each on 16 vCPUs (AMD EPYC, Intel Xeon).", "levels of the glass in our DFT code, once with HSE06 and twice with dielectric-dependent PBE0, 6 runs (106 atoms): 291 to 486 s each on 16 vCPUs (AMD EPYC, Intel Xeon).", "melt and quench of the insulator on the channel with PET-MAD, 10 runs (283 atoms): 989 to 1,533 s each on 16 vCPUs (AMD EPYC, Intel Xeon).", "r²SCAN relaxation of the stack in our DFT code, 10 runs (379 atoms): 213 to 399 s each on 16 vCPUs (AMD EPYC, Intel Xeon)."]}